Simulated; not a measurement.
{"formula": "CrAm6Si2S14", "space_group": "P3", "property": "plasma frequency and Fermi velocity", "method": {"name": "r²SCAN", "program": "The DFT code and BoltzTraP2 26.3.1", "known_error": "In our tests on 28 metals, its plasma frequencies missed the measured ones by 13% in the median and were mostly too high, most of all in the magnets Fe and FeSn, at 1.7 and 2.6 times the measured."}, "notes": ["BoltzTraP2 interpolated the bands from 218 irreducible k-points. The sums over the Fermi surface are at 300 K, without spin–orbit coupling. The plasma frequency is Drude's, unscreened. All electrons are taken to have one mean free path λ, which isn't calculated. Correlations that make electrons heavier are left out.", "In reality an actinide's 5f bands are much changed by spin–orbit coupling and by correlation, which are left out, so these figures are only a rough guide wherever those bands reach the Fermi level.", "These are the figures of the magnetic order that is given, and can change much with that order.", "The remaining notes are on the crystal's structure and ground state.", "Nearly all the compounds of Am from which the hull is built are copies of like elements' compounds, so a missing competing phase is likelier than usual.", "A partly filled 5f shell has several states in r²SCAN, and a calculation can end in one that is up to 0.1 eV per atom above the lowest, with another gap and another ranking of the magnetic orders. In our tests against measurement, r²SCAN bound trivalent americium too weakly, by about 0.8 eV for each Am atom, and tetravalent by 0.4. So it can make americium divalent where it really isn't.", "The ground state's moments on americium are the spins alone, without the orbital moments that spin–orbit coupling brings. In trivalent americium, the usual kind, the orbital moment cancels the spin, so americium may really have no moment.", "r²SCAN puts the filled 5f levels of americium too high and the empty ones too low, which can close a gap, and then makes its magnetic order unreliable.", "Without a U, r²SCAN can turn an insulating sulfide or selenide with moments into a metal, as r²SCAN did GaV₄S₈ in our tests, though most such metals had no gap in HSE06 either.", "r²SCAN can give a metal moments that are too large, or that the real one lacks, and can choose the wrong order."], "caution": "The crystal's structure or ground state is in some doubt; see the notes after the results.", "values": {"plasma_frequency_eV": 0.52, "rms_fermi_velocity_1e5_m_per_s": 0.7, "resistivity_times_mean_free_path_1e-16_ohm_m2": 166, "lowest_plasma_frequency_eV": 0.22, "highest_plasma_frequency_eV": 0.85, "resistivity_times_mean_free_path_along_best_axis_1e-16_ohm_m2": 75.0, "resistivity_times_mean_free_path_along_worst_axis_1e-16_ohm_m2": 418, "spin_polarisation_of_current_percent": 100}, "structure": {"cell": {"a": 10.047, "c": 5.756}, "sites": [["Cr", "1a", 0, 0, 0.0002], ["Am", "3d", 0.1277, 0.356, 0.7336], ["Am", "3d", 0.3598, 0.2371, 0.2273], ["Si", "1b", "1/3", "2/3", 0.147], ["Si", "1c", "2/3", "1/3", 0.6478], ["S", "1b", "1/3", "2/3", 0.5096], ["S", "1c", "2/3", "1/3", 0.0121], ["S", "3d", 0.0793, 0.2345, 0.2278], ["S", "3d", 0.1099, 0.5836, 1.0037], ["S", "3d", 0.2345, 0.1498, 0.7672], ["S", "3d", 0.5199, 0.1101, 0.5083]], "relaxed_in": "r²SCAN", "starting_structure": "a guess, made by putting other elements into another crystal's structure, with its cell estimated from like compounds, by learned potentials and a fit to DFT's volumes"}, "ground_state": {"method": "r²SCAN", "program": "dft", "energy_above_hull_meV_per_atom": 0, "magnetic_order": "ferrimagnetic", "kind_of_order_is_decided_in_this_method": false}, "notes_on_the_results": {"notes": ["The plasma frequency is 0.22 eV in the ab plane and 0.85 along c, with a root mean square of 0.52.", "The resistivity times λ is 418 × 10⁻¹⁶ Ω m² in the ab plane and 75.0 along c, with a harmonic mean of 166.", "The mean plasma frequency is 0.52 eV for the majority spin and 0.00 eV for the minority spin, which add in squares. In these sums the two spins have 0.47 and 0.00 states per eV and atom. With one relaxation time, the current's spin polarisation is 100%, in favour of the majority spin.", "The remaining notes are on the crystal's structure and ground state.", "The magnetic order is undecided, since the lowest states are too close to rank with confidence.", "The Cr ions lie on a symmetry axis and, by a rough count from the net moment, may have their d level partly filled, and no run started from a Jahn–Teller distortion that alternates from ion to ion. So r²SCAN could have missed a gap that needs such a distortion, or an order of the orbitals or charges.", "Spin–orbit coupling takes the ground state's density of states at the Fermi level from 0.46 to 0.63 per eV per atom. So large a change may come from a sharp peak, and is then unreliable."]}, "run_times": {"this_property": ["r²SCAN single point with band energies, 7 runs (23 atoms, 250 k-points, spin-polarised): from 2.6 min (bands at 34 k-points) to 16 min (bands at 218 k-points) on 16 vCPUs, summing to 68 min.", "BoltzTraP2, band interpolation and Boltzmann transport, 3 runs (23 atoms, 18 bands): from 6 s (34 irreducible k-points) to 6 s (218 irreducible k-points) on 4 vCPUs (AMD EPYC), summing to 18 s.", "Together these used 18 vCPU-hours."]}}